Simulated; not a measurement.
{"formula": "Sr2CdGe2OS6", "space_group": "P-42_1m", "property": "an insulator's quasiparticle gap, as photoemission measures it", "method": {"name": "G₀W₀, starting from the crystal as relaxed in r²SCAN", "program": "dft", "settings": {"start": "PBE"}, "as_run": ["G₀W₀ from PBE, by the DFT code, on the structure that r²SCAN relaxed in the DFT code, with the screening's full dependence on frequency and without spin–orbit coupling or phonons."], "by_quantity": ["band gap, least direct gap: G₀W₀ from PBE"], "in_general": "One step of many-body perturbation theory corrects a starting functional's band edges for screened exchange and correlation. Excitons, phonons and spin–orbit coupling, which usually lower absorption edges, are left out. Started from r²SCAN it averaged 0.1 eV above 24 simple solids' measured gaps, and started from HSE06 0.3, scattering by 0.2. From r²SCAN, shallow filled d levels left gaps too narrow, by 1.4 eV in CuCl and 0.5 in ZnO, probably partly because our basis is incomplete. The DFT code calculates the quasiparticle levels. Our own scripts extrapolate them in plane waves and k-points, interpolate the corrections onto the crystal's denser bands, and for heavy atoms may estimate spin–orbit coupling from its effect in r²SCAN.", "caveats": ["One step of GW depends on its start. From PBE it usually leaves gaps too narrow, most with shallow filled d levels, or where it more than doubles PBE's gap."]}, "notes": ["G₀W₀ from PBE, by the DFT code, on the structure that r²SCAN relaxed in the DFT code, with the screening's full dependence on frequency and without spin–orbit coupling or phonons."], "structure": {"cell": {"a": 9.665, "c": 6.24}, "sites": [["Sr", "4e", 0.1558, 0.6558, 0.4875], ["Cd", "2a", 0, 0, 0], ["Ge", "4e", 0.3762, 0.8762, 0.0951], ["O", "2c", 0, 0.5, 0.788], ["S", "4e", 0.3664, 0.8664, 0.7507], ["S", "8f", 0.0623, 0.1848, 0.7345]], "relaxed_in": "r²SCAN", "starting_structure": "a measured one from the Crystallography Open Database"}, "values": {"band_gap_by_G₀W₀_from_PBE_in_eV": 4.01, "least_direct_gap_by_G₀W₀_from_PBE_in_eV": 4.07, "excess_of_the_least_direct_gap_over_the_band_gap_by_G₀W₀_from_PBE_in_eV": 0.06}, "notes_on_the_results": {"notes": ["Band gap by G₀W₀: 4.01 eV, indirect, from A to Γ. The least direct gap is 4.07 eV, at Γ. In r²SCAN the valence-band top is at Z, where G₀W₀'s band is too near its own top to tell which is higher.", "In PBE, G₀W₀'s two edge states lie 2.41 eV apart. With bare exact exchange in place of PBE's exchange and correlation they would lie 9.9 eV apart, so screening takes back 5.9 eV. The quasiparticles' weights Z are 0.76 at the top and 0.80 at the bottom.", "Convergence: 8 k-points, with the screening and the empty bands cut off at 100 eV, give an unconverged 4.00 eV. Extrapolating the mesh, from 4 and 8 points, changes that by +0.03 eV. Extrapolating the basis, by runs with harder PAW files and cutoffs of up to 260 eV on a coarser mesh, and by a remainder that is fitted to higher cutoffs in small cells, changes it by −0.02 eV. The numerical error is about ±0.06 eV, mostly from the basis."], "on_the_method": {"caveats": ["The numerical error is about ±0.06 eV, mostly from the basis."], "uncertainty_of_the_calculation": {"band gap": "0.06 eV"}}}, "run_times": {"this_calculation": ["G₀W₀@PBE quasiparticle energies with their ground state, 2 runs (24 atoms, 1,434 bands, 100 eV screening cutoff): 6.7 min (2 k-points) and 13 min (4 k-points) on 4 vCPUs (AMD EPYC).", "G₀W₀@PBE quasiparticle energies with their ground state, 3 runs (24 atoms): from 2.6 min (2 k-points, 1,534 bands, 105 eV screening cutoff) to 23 min (2 k-points, 2,916 bands, 165 eV screening cutoff) on 16 vCPUs, summing to 36 min.", "G₀W₀@PBE quasiparticle energies with their ground state (24 atoms, 2 k-points, 5,660 bands, 260 eV screening cutoff): 19 min on 60 vCPUs (AMD EPYC).", "r²SCAN single point with band energies (24 atoms, 16 k-points, bands at 2 k-points): 11 s on 4 vCPUs (AMD EPYC).", "r²SCAN+SOC single point with band energies (24 atoms, 16 k-points, with a search for the band edges over many further k-points): 32 s on 16 vCPUs (AMD EPYC).", "Together these used 30 vCPU-hours."]}}